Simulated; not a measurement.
{"formula": "SiC", "space_group": "F-43m", "property": "a dopant's or impurity's charge states, levels and formation energy", "of": {"defect": "Ag on C's site"}, "series": ["Guests on C's site in SiC (F-43m)", "Ag on C's site in different crystals"], "results": {"r²SCAN": {"method": {"name": "r²SCAN supercell at one k-point, searched from several starting structures in PBEsol, corrected for its size, and set against HSE06's band edges, with the energies of the states that are stable or nearly so from a larger supercell of 144 atoms", "program": "VASP 6.6.1 for the supercells and the alignment of the band edges, and our DFT code for the host's permittivities, gap in HSE06 and competing phases, with our own scripts for the search, the relaxations and the size correction", "known_error": "As it's run here, against 33 measured levels of 4d and 5d metals on a site (21 in Si or Ge), this method was 0.18 eV off on average, or 14% of the gap (35% at worst), and mostly too high, where guessing mid-gap is 26% off. Any that it didn't find in the gap (5) count as at its edge. That passed our mark. The tests of the method as it's run here weren't blind: the calculation, and our rules for which values count, were refined after results on those cases had been seen, though nothing was fitted to them. Formation energies were checked only for 8 interstitial 3d metals in Si, and were 0.43 eV (16%) from measured ones on average, and mostly too low.", "formation_energies": "They are VASP's, all lowered by 0.07 eV, which is our DFT code's difference from it on single points at a charge of +3, each with its own elements. That is because VASP's PAW files here are lighter."}, "values": {"host_band_gap_in_HSE06_eV": 2.23, "stable_charges": [3, 2, 1, 0], "further_charges_may_be_stable": true, "transition_levels": [{"charges": "+3/+2", "above_valence_band_eV": 1.19, "below_conduction_band_eV": 1.04}, {"charges": "+2/+1", "above_valence_band_eV": 1.73, "below_conduction_band_eV": 0.5}, {"charges": "+1/0", "above_valence_band_eV": null, "below_conduction_band_eV": null}], "formation_energy_with_fermi_level_at_valence_band_top_eV": {"+3": 2.59, "+2": 3.78, "+1": 5.51, "0": null, "-1": 10.78}, "formation_energy_with_fermi_level_in_mid_gap_eV": null, "growth_for_these_energies": {"favours_the_defect": "most", "chemical_potentials_from_elements_at_0_K_eV": {"Ag": 0.0, "C": -0.59}, "in_equilibrium_with": ["elemental Ag", "elemental Si"]}, "unpaired_electrons": {"+3": 0, "+2": 1, "+1": 0, "0": 1}, "capture_of_a_carrier": {"charge_before": 2, "captures": "hole", "zero_phonon_line_eV": 1.19, "relaxation_energy_eV": 0.43, "mean_phonon_energy_meV": 62, "huang_rhys_factor": null, "classical_barrier_to_nonradiative_capture_eV": 0.34, "emission_peak_if_radiative_eV": 0.76, "emission_width_at_300_K_eV": 0.42}}, "bader_charges": {"method": "Bader's partition of r²SCAN's density in our DFT code, on VASP's structures and spins, in units of e. They are usually much smaller than formal charges.", "by_the_cell's_charge": {"+3": {"guest": -0.71, "atom_that_it_replaces": -2.89, "nearest_neighbours": [{"element": "Si", "count": 4, "mean_charge": 2.71, "in_the_perfect_crystal": 2.89}]}, "+2": {"guest": -0.69, "atom_that_it_replaces": -2.89, "nearest_neighbours": [{"element": "Si", "count": 4, "mean_charge": 2.61, "in_the_perfect_crystal": 2.89}]}, "+1": {"guest": -0.7, "atom_that_it_replaces": -2.89, "nearest_neighbours": [{"element": "Si", "count": 4, "mean_charge": 2.5, "in_the_perfect_crystal": 2.89}, {"element": "C", "count": 2, "mean_charge": -2.87, "in_the_perfect_crystal": -2.89}]}}}, "second_code": {"method": "Our DFT code repeated the stable states in r²SCAN as single points on VASP's structures and spins, with its own PAW files and its own energies of the elements. It then searched each for a lower electronic state, with the spin free and the atoms held. The structures, the band edges, any change in a larger supercell and any hydrogen-like estimate are taken from the first calculation, so those aren't checked. For a localised carrier only the closed shell at its structure was repeated, since its energy is taken from that.", "levels_above_valence_band": {"(+3/+2)": {"VASP_eV": 1.19, "dft_eV": 1.21, "difference_as_percent_of_the_gap": 0.9}, "(+2/+1)": {"VASP_eV": 1.73, "dft_eV": 1.74, "difference_as_percent_of_the_gap": 0.5}}, "search_by_charge": {"+3": "It found no state more than 0.05 eV lower.", "+2": "It found no state more than 0.05 eV lower.", "+1": "It found no state more than 0.05 eV lower."}}, "g0w0": {"method": "Our DFT code ran G₀W₀ from r²SCAN, without spin–orbit coupling, on the host's own cell, with a k-mesh of 6×6×6, and on the defect's closed shells, with the supercell's 72 sites and one k-point. A closed shell's quasiparticle gives the level with the atoms held, and our own code corrects that for the cell's size, taking its charge as a point. VASP's energy of the relaxation that follows is added where an electron leaves, and subtracted where one arrives. A level that takes several electrons at once is the mean of its steps. These levels weren't converged in the cell's size or checked against measurements, and a d or f level can depend strongly on the functional from which G₀W₀ starts.", "host's_gap_eV": 2.59, "levels": {"(+3/+2)": {"r²SCAN's_level_as_percent_of_HSE06's_gap": 53, "G₀W₀'s_level_above_its_valence_band_eV": 1.14, "as_percent_of_its_gap": 44, "steps": [{"from_charge": 3, "to_charge": 2, "G₀W₀'s_level_with_the_atoms_held_eV": 1.36, "r²SCAN's_relaxation_energy_eV": 0.39, "doubt": "Relaxed from its copy nearest the initial structure, the final state lies 0.06 eV higher in this supercell, so the relaxation energy is unsure by at least that difference.", "change_in_a_larger_supercell_eV": 0.17}]}, "(+2/+1)": {"r²SCAN's_level_as_percent_of_HSE06's_gap": 78, "G₀W₀'s_level_above_its_valence_band_eV": 1.71, "as_percent_of_its_gap": 66, "steps": [{"from_charge": 1, "to_charge": 2, "G₀W₀'s_level_with_the_atoms_held_eV": 1.31, "r²SCAN's_relaxation_energy_eV": 0.25, "change_in_a_larger_supercell_eV": 0.15}]}}}}, "HSE06": {"method": {"name": "HSE06 supercell at one k-point, with the atoms relaxed from where r²SCAN left them after a search in PBEsol, and corrected for its size, with r²SCAN's changes of energy in a larger supercell of 144 atoms", "program": "Our DFT code, after the semilocal runs in VASP 6.6.1, with our own scripts for the search, the relaxations and the size correction", "known_error": "As it's run here, against 33 measured levels of 4d and 5d metals on a site (21 in Si or Ge), this method was 0.12 eV off on average, or 10% of the gap (32% at worst), and mostly too high, where guessing mid-gap is 26% off. Any that it didn't find in the gap (6) count as at its edge. That passed our mark. The tests of the method as it's run here weren't blind: the calculation, and our rules for which values count, were refined after results on those cases had been seen, though nothing was fitted to them."}, "values": {"host_band_gap_eV": 2.23, "stable_charges": [3, 2, 1, 0], "further_charges_may_be_stable": true, "transition_levels": [{"charges": "+3/+2", "above_valence_band_eV": 1.14, "below_conduction_band_eV": 1.09}, {"charges": "+2/+1", "above_valence_band_eV": 1.64, "below_conduction_band_eV": 0.58}, {"charges": "+1/0", "rests_on": "a hydrogen-like model with r²SCAN's band mass", "above_valence_band_eV": 2.19, "below_conduction_band_eV": 0.04, "kind": "shallow donor"}], "capture_of_a_carrier": {"charge_before": 2, "captures": "hole", "zero_phonon_line_eV": 1.14, "relaxation_energy_eV": 0.35, "mean_phonon_energy_meV": 67, "huang_rhys_factor": null, "classical_barrier_to_nonradiative_capture_eV": 0.44, "emission_peak_if_radiative_eV": 0.79, "emission_width_at_300_K_eV": 0.39}}}, "DD-RSH-CAM": {"method": {"name": "DD-RSH-CAM supercell at one k-point, with the atoms relaxed from where r²SCAN left them after a search in PBEsol, and corrected for its size, with r²SCAN's changes of energy in a larger supercell of 144 atoms", "program": "Our DFT code, after the semilocal runs in VASP 6.6.1, with our own scripts for the search, the relaxations and the size correction", "known_error": "As it's run here, against 31 measured levels of 4d and 5d metals on a site (21 in Si or Ge), this method was 0.17 eV off on average, or 13% of the gap (32% at worst), and mostly too high, where guessing mid-gap is 25% off. Any that it didn't find in the gap (6) count as at its edge. That passed our mark. It gave no value for 2 more. The tests of the method as it's run here weren't blind: the calculation, and our rules for which values count, were refined after results on those cases had been seen, though nothing was fitted to them."}, "values": {"host_band_gap_eV": 2.44, "stable_charges": [3, 2, 1, 0], "further_charges_may_be_stable": true, "transition_levels": [{"charges": "+3/+2", "above_valence_band_eV": 1.29, "below_conduction_band_eV": 1.16}, {"charges": "+2/+1", "above_valence_band_eV": 1.76, "below_conduction_band_eV": 0.68}, {"charges": "+1/0", "rests_on": "a hydrogen-like model with r²SCAN's band mass", "above_valence_band_eV": 2.4, "below_conduction_band_eV": 0.04, "kind": "shallow donor"}], "capture_of_a_carrier": {"charge_before": 2, "captures": "hole", "zero_phonon_line_eV": 1.29, "relaxation_energy_eV": 0.36, "mean_phonon_energy_meV": 65, "huang_rhys_factor": null, "classical_barrier_to_nonradiative_capture_eV": 0.61, "emission_peak_if_radiative_eV": 0.93, "emission_width_at_300_K_eV": 0.39}}}}, "agreement": "The functionals r²SCAN, HSE06 and DD-RSH-CAM agree that this defect can turn positive (a donor level), and that it is stable at a charge of +3, +2, +1 and 0. A level counts here however deep it is, and needn't dope the crystal. Further charges may be stable in each. Of the levels that can be compared, (+2/+1) differs most: r²SCAN, HSE06 and DD-RSH-CAM put it 78%, 74% and 72% of the way up their gaps, and differ by 6% of the gap. Levels that aren't settled in r²SCAN are left out of this comparison, and may differ more. These results aren't independent: the hybrids start from r²SCAN's structures and spins, or from each other's, and try no other charge, and r²SCAN takes HSE06's band edges.", "explaining_quantities": {"about": "These are for the first supercell, and the charges that came out stable, except those whose energy is only an estimate. Each functional relaxes from the last one's structure, and stops once it's predicted to gain under 8 meV more (16 in r²SCAN, after its first step), so distances may be a few hundredths of an Å off its own minimum, or still the last one's. One k-point can split bonds that should be equal, by as much as 6% for a soft centre in a narrow gap, and so a splitting of that size doesn't show a real distortion. A guest's move off its site may be false too. Orbitals are Kohn–Sham ones at the supercell's one k-point, which misses the band edges, and count from that functional's own valence-band top with no correction for the cell's charge, so they aren't transition levels. The nearest atoms needn't all be bonded.", "host_band_edges_on_r²SCAN's_structure_with_the_mean_potentials_aligned": {"r²SCAN": {"valence_band_top_eV": 0.0, "conduction_band_bottom_eV": 1.72}, "HSE06": {"valence_band_top_eV": -0.49, "conduction_band_bottom_eV": 1.74}}, "host_static_permittivity_in_r²SCAN_principal_values": [9.9, 9.9, 9.9], "r²SCAN": {"moments_and_shares": "within VASP's atomic spheres", "nearest_atoms_of_the_replaced_atom_Å": {"Si": [1.89, 1.89, 1.89, 1.89]}, "by_charge": {"+3": {"no_atom_moved_in_this_functional": true, "nearest_atoms_Å": {"Si": [2.31, 2.31, 2.31, 2.31]}, "guest_off_its_site_Å": 0.02, "largest_move_of_a_host_atom_Å": 0.44, "the_cell's_moment_μB": 0, "highest_filled_orbital": {"eV": -0.39, "percent_on_the_guest": 2}, "lowest_empty_orbital": {"eV": 1.68, "percent_on_the_guest": 23}}, "+2": {"nearest_atoms_Å": {"Si": [2.32, 2.33, 2.33, 2.34], "C": [2.83, 2.83, 2.86]}, "guest_off_its_site_Å": 0.38, "largest_move_of_a_host_atom_Å": 0.81, "the_cell's_moment_μB": 1, "moment_on_the_guest_μB": 0.03, "highest_filled_orbital": {"eV": 1.01, "percent_on_the_guest": 8}, "lowest_empty_orbital": {"eV": 1.78, "percent_on_the_guest": 15}}, "+1": {"nearest_atoms_Å": {"Si": [2.33, 2.33, 2.34, 2.36], "C": [2.76, 2.77, 2.86]}, "guest_off_its_site_Å": 0.44, "largest_move_of_a_host_atom_Å": 0.88, "the_cell's_moment_μB": 0, "highest_filled_orbital": {"eV": 1.32, "percent_on_the_guest": 8}, "lowest_empty_orbital": {"eV": 2.21, "percent_on_the_guest": 27}}, "0": {"is_settled": false, "nearest_atoms_Å": {"Si": [2.3, 2.32, 2.32, 2.32], "C": [2.76, 2.79]}, "guest_off_its_site_Å": 0.43, "largest_move_of_a_host_atom_Å": 0.84, "percent_of_the_trapped_carrier_on_the_guest": 30}}}, "HSE06": {"moments_and_shares": "Hirshfeld's and Voronoi's, in our DFT code", "nearest_atoms_of_the_replaced_atom_Å": {"Si": [1.89, 1.89, 1.89, 1.89]}, "by_charge": {"+3": {"nearest_atoms_Å": {"Si": [2.33, 2.33, 2.33, 2.33]}, "guest_off_its_site_Å": 0.02, "largest_move_of_a_host_atom_Å": 0.45, "the_cell's_moment_μB": 0, "highest_filled_orbital": {"eV": -0.35, "percent_on_the_guest": 7}, "lowest_empty_orbital": {"eV": 2.26, "percent_on_the_guest": 10}}, "+2": {"nearest_atoms_Å": {"Si": [2.31, 2.35, 2.35, 2.36], "C": [2.82, 2.82, 2.84]}, "guest_off_its_site_Å": 0.4, "largest_move_of_a_host_atom_Å": 0.82, "the_cell's_moment_μB": 1, "moment_on_the_guest_μB": 0.04, "highest_filled_orbital": {"eV": 1.31, "percent_on_the_guest": 4}, "lowest_empty_orbital": {"eV": 2.32, "percent_on_the_guest": 6}}, "+1": {"nearest_atoms_Å": {"Si": [2.31, 2.35, 2.36, 2.38], "C": [2.75, 2.76, 2.84]}, "guest_off_its_site_Å": 0.47, "largest_move_of_a_host_atom_Å": 0.89, "the_cell's_moment_μB": 0, "highest_filled_orbital": {"eV": 1.57, "percent_on_the_guest": 4}, "lowest_empty_orbital": {"eV": 2.8, "percent_on_the_guest": 12}}}}, "DD-RSH-CAM": {"moments_and_shares": "Hirshfeld's and Voronoi's, in our DFT code", "nearest_atoms_of_the_replaced_atom_Å": {"Si": [1.89, 1.89, 1.89, 1.89]}, "by_charge": {"+3": {"nearest_atoms_Å": {"Si": [2.33, 2.33, 2.33, 2.34]}, "guest_off_its_site_Å": 0.02, "largest_move_of_a_host_atom_Å": 0.46, "the_cell's_moment_μB": 0, "highest_filled_orbital": {"eV": -0.33, "percent_on_the_guest": 10}, "lowest_empty_orbital": {"eV": 2.53, "percent_on_the_guest": 8}}, "+2": {"nearest_atoms_Å": {"Si": [2.31, 2.35, 2.35, 2.36], "C": [2.82, 2.82, 2.85]}, "guest_off_its_site_Å": 0.39, "largest_move_of_a_host_atom_Å": 0.82, "the_cell's_moment_μB": 1, "moment_on_the_guest_μB": 0.04, "highest_filled_orbital": {"eV": 1.32, "percent_on_the_guest": 4}, "lowest_empty_orbital": {"eV": 2.58, "percent_on_the_guest": 5}}, "+1": {"nearest_atoms_Å": {"Si": [2.32, 2.35, 2.36, 2.38], "C": [2.75, 2.76, 2.84]}, "guest_off_its_site_Å": 0.46, "largest_move_of_a_host_atom_Å": 0.89, "the_cell's_moment_μB": 0, "highest_filled_orbital": {"eV": 1.56, "percent_on_the_guest": 3}, "lowest_empty_orbital": {"eV": 3.08, "percent_on_the_guest": 11}}}}}, "structure": {"host": {"relaxed_in": "r²SCAN", "relaxed_by": "our DFT code", "cell": {"a": 4.357}, "sites": [["Si", "4a", 0, 0, 0], ["C", "4c", 0.25, 0.25, 0.25]], "starting_structure": "a measured one from the Crystallography Open Database"}, "defect_in_r²SCAN": {"supercell_vectors_Å": [[0.0, -4.357, 8.713], [8.713, 0.0, 4.357], [-4.357, 8.713, 0.0]], "the_16_nearest_atoms_from_the_guest_by_charge_Å": {"+3": [["Si", -1.35, -1.32, -1.33], ["Si", 1.33, -1.33, 1.34], ["Si", 1.32, 1.35, -1.34], ["Si", -1.34, 1.34, 1.32], ["C", 2.2, -2.2, -0.02], ["C", 2.19, 0.0, -2.21], ["C", 0.0, -2.2, -2.2], ["C", -0.03, -2.2, 2.21], ["C", 2.2, 0.03, 2.21], ["C", -2.22, -2.19, 0.01], ["C", 2.2, 2.22, 0.01], ["C", 0.01, 2.22, 2.21], ["C", -2.22, 0.01, 2.21], ["C", -2.23, 0.03, -2.21], ["C", -0.03, 2.22, -2.21], ["C", -2.22, 2.23, -0.01]], "+2": [["Si", 1.35, 1.32, -1.35], ["Si", -1.49, 1.0, 1.49], ["Si", -1.48, -1.5, -1.01], ["Si", 1.02, -1.5, 1.48], ["C", -0.24, 1.98, -2.01], ["C", 2.01, 1.98, 0.25], ["C", 2.01, -0.27, -2.01], ["C", -0.21, 1.96, 2.41], ["C", -2.41, 1.96, 0.21], ["C", 1.99, -0.23, 2.41], ["C", -2.41, -0.23, -1.98], ["C", -0.22, -2.43, -1.97], ["C", 1.98, -2.43, 0.21], ["Si", 0.88, 3.04, 1.3], ["Si", -1.3, 3.05, -0.87], ["Si", -1.31, 0.85, -3.07]], "+1": [["Si", -1.51, 0.93, 1.51], ["Si", 1.38, 1.28, -1.37], ["Si", -1.48, -1.54, -0.97], ["Si", 0.99, -1.54, 1.48], ["C", -0.28, 1.91, -1.98], ["C", 1.99, 1.91, 0.28], ["C", 2.01, -0.35, -2.01], ["C", -0.23, 1.9, 2.43], ["C", -2.44, 1.9, 0.23], ["C", 1.96, -0.29, 2.43], ["C", -2.43, -0.3, -1.96], ["C", -0.24, -2.49, -1.96], ["C", 1.96, -2.5, 0.23], ["Si", 0.86, 2.98, 1.33], ["Si", -1.32, 2.99, -0.86], ["Si", -1.32, 0.79, -3.04]], "0, not settled": [["Si", 0.95, -1.48, 1.49], ["Si", 1.23, 1.37, -1.4], ["Si", -1.57, -1.38, -1.0], ["Si", -1.57, 0.99, 1.39], ["C", 1.89, 1.99, 0.24], ["C", 1.9, -0.27, -2.03], ["C", -0.38, 2.04, -2.06], ["C", -0.31, 1.98, 2.37], ["C", 1.91, -2.45, 0.2], ["C", 1.92, -0.21, 2.44], ["C", -0.34, -2.39, -1.98], ["C", -2.54, 2.01, 0.18], ["C", -2.55, -0.2, -2.03], ["Si", 2.96, 0.87, 1.29], ["Si", 2.95, -1.32, -0.9], ["Si", 0.78, 3.06, 1.28]]}}}, "notes": {"on all the methods": ["Charges from +3 to −3 were calculated, in a supercell of 72 atoms whose images lie 9.7 Å apart. There, at one mean-value k-point, away from Γ, VASP relaxed 62 defect structures with PBEsol, and then, with r²SCAN, the best at each charge that the defect held. A relaxation stops, often at its first step in the second functional, once it is predicted to gain under 4 meV more in the first or 8 meV in the second (16 after its first step), and that gain is counted. One that runs out of steps may have up to 50 meV left. The size correction (after Kumagai and Oba) uses a static permittivity of 9.9. Of the structures in PBEsol, 32 began from random distortions, at charges of +3, +2, +1 and 0. Where PBEsol left other forms near the best there, the lowest few were relaxed in r²SCAN too. Last, two in PBEsol began from the best structure of a nearby charge. That stage found no clearly lower state that is counted.", "No charge more positive than +3 was calculated, though it may reach one, so a level may be missing, and the formation energy too high.", "Only the nearest neighbours are listed, so longer bonds may be left out.", "Every value leaves out spin–orbit coupling, which in r²SCAN hardly changes the host's gap.", "The host was relaxed with its symmetry kept. On a coarser k-mesh that both codes took, VASP's gap with the supercell's PAW files differs from our DFT code's in HSE06 by +0.004 eV (+0.2%), and in DD-RSH-CAM by +0.025 eV (+1.0%).", "DD-RSH-CAM's share of exact exchange comes from the electronic permittivity in r²SCAN, and wasn't made self-consistent. Fitted to the screening in the random-phase approximation on r²SCAN's bands, its inverse range is 1.45 Å⁻¹.", "The search can still miss a lower structure. In 91 settled defects of a random sample, twelve further random starting structures at each charge that they held lowered the least energy at some Fermi level by over 0.1 eV in 11, in r²SCAN's first supercell. The median of those falls was 0.4 eV (17% of the gap), and the largest 1.9 eV. Counting unstable charges too, 27 of 424 states fell by over 0.1 eV. This record's values include no such further random structures.", "To scale any error here, 0.1 eV is 4.5% of this crystal's gap in HSE06. The tests and other runs of ours that the methods' notes cite mostly used earlier builds of the programs."], "on r²SCAN": ["Aligned by the mean electrostatic potential, HSE06's valence-band top lies 0.49 eV below r²SCAN's, and its conduction-band bottom 0.01 eV above r²SCAN's, whose gap is 1.72 eV with the supercell's settings. Unless it is said below, a deep level stays put while those edges move, so its depth changes by that edge's shift.", "With r²SCAN, VASP also relaxed the states that are stable or nearly so in a larger supercell, of 144 atoms whose images lie 12.7 Å apart, and corrected them likewise. That changed their energies by −0.19 eV at +3, −0.02 eV at +2, +0.13 eV at +1 and +0.12 eV at 0 with the electron trapped. The results include those changes, while the structures and the relaxation that follows a capture are the first cell's. Any other charge takes the change of the nearest one that was repeated without a trapped carrier. Counting from the valence-band top, the first cell alone gave (+3/+2) at 1.02 eV; (+2/+1) at 1.58 eV; (+1/0) at 2.06 eV. Not all of that is settled. A still larger cell might move (+3/+2) and (+2/+1) by up to as much again, either way.", "It isn't known whether the defect can turn negative.", "At a charge of +1, it has 4 Si at 2.33 to 2.36 Å and 2 C at 2.77 Å, where C had 4 Si at 1.89 Å, and lies 0.4 Å off the site, and one Si atom has moved 0.9 Å away from the defect's site. At a charge of +2, with one unpaired electron and 41% of the atoms' spin on one Si, it has 4 Si at 2.33 Å, where C had 4 Si at 1.89 Å, and lies 0.4 Å off the site, and one Si atom has moved 0.8 Å away from the defect's site. At a charge of +3, it has 4 Si at 2.31 Å, where C had 4 Si at 1.89 Å. At a charge of 0 the defect has the localised electron. 30% of its orbital is on one Ag, with 19% on one Si nearby. The Ag's 4 bonds to Si, of 2.33 to 2.36 Å, shorten by between 0.01 and 0.06 Å.", "At a charge of +2 the defect can capture a hole from the valence-band top, which frees 1.19 eV. The atoms then move, by 4.5 amu^½ Å in mass-weighted distance, and give 0.43 eV to phonons, so the emission peaks at 0.76 eV. Of that relaxation, 0.03 eV is the correction for the cell's size, mostly for the ions' polarisation beyond it. The motion and its forces are only those within the cell. By the forces that set off that motion, the phonons' mean energy is 62 meV. That makes the band 0.38 eV wide at half its height in the cold, and 0.42 eV at 300 K. The two states' parabolas cross 0.34 eV up, which is the classical barrier to capture without light. Any error in HSE06's gap passes into these energies. Stiff modes rule the phonons' mean energy, and far softer ones the atoms' motion, so that Huang–Rhys factor can't be trusted. This isn't the light of a transition within Ag's own d or f shells, which wasn't calculated. In our tests of an earlier version of this method in GaN, emission peaks were 0.15 to 0.9 eV too low, or 4 to 26% of its gap.", "Where Ag has a partly filled d or f shell, its levels are less sure, since r²SCAN misplaces such a shell.", "At a charge of 0 the electron is loosely trapped. In our tests such ones came out up to 1.1 eV deeper than in HSE06, so that charge's energy and levels aren't settled.", "These numbers aren't settled, and are only for information. With the Fermi level at the valence-band top, the formation energy came out at 7.57 eV at a charge of 0. A localised carrier's energy is from an orbital of the distorted cell without it, and moves with its band edge from r²SCAN to HSE06. Counted from the valence-band top, the runs put the level (+1/0) at 2.06 eV. In mid-gap the formation energy came out at 5.93 eV.", "With the Fermi level at the valence-band top, the formation energy is 14.25 eV at a charge of −2. By these runs that charge is never stable, and in a larger cell the defect may not keep it.", "The supercell's shape and volume were held, and the strain around this Ag reaches its images, so the formation energies may be too high or too low.", "The size correction reaches 2.4 eV in the first supercell, so the energy at a charge of +3 is less sure.", "The chemical potentials rest on energies at 0 K in r²SCAN, by our DFT code, of the elements, the host and any competing phases, each relaxed within its symmetry and searched for lower magnetic states in small cells. Those phases were picked from lists of known and predicted crystals by earlier calculations and learned potentials' estimates, so one may have been missed. Unmeasured cells that seem to be only the host with a little of the guest weren't counted."], "on HSE06": ["Our DFT code then relaxed the perfect cell and nine of the defect's structures in HSE06, on the same lattice. The perfect cell's atoms hardly moved. The valence-band top is the perfect cell's highest level, moved by HSE06's step from its k-point to the true top, and the gap of 2.2 eV is HSE06's by our DFT code.", "At each structure's end our DFT code searched for a lower electronic state, with the net spin free. The atoms were held in that search, so it can miss a state that is lower only once they have moved. For the states that count it found none more than 0.03 eV lower.", "With r²SCAN, VASP also relaxed the states that are stable or nearly so in a larger supercell, of 144 atoms whose images lie 12.7 Å apart, and corrected them likewise. That changed their energies by −0.19 eV at +3, −0.02 eV at +2, +0.13 eV at +1 and +0.12 eV at 0. HSE06 wasn't run in that cell, and its energies at those charges are given the same changes. A still larger cell might move a level by up to as much again, either way. Any other charge takes the change of the nearest one that was repeated without a trapped carrier. Where its own electron is spread and not trapped, that state takes the change of the one without it.", "As the Fermi level rises through the gap, the defect's charge goes from +3 to +2, then +1, then 0. (+3/+2) lies 1.14 eV above the valence-band top and 1.09 eV below the conduction-band bottom. (+2/+1) lies 1.64 eV above the valence-band top and 0.58 eV below the conduction-band bottom. (+1/0) is shallow: no deeper state of its electron was found, and a hydrogen-like model with a calculated band mass of 0.29 free-electron masses binds it by roughly 0.041 eV. No negative state was found to be stable in the gap (but no starting structure put a second electron into the first one's distortion).", "Counting from the valence-band top, the study from r²SCAN's energies, in the same gap, has (+3/+2) at 1.19 eV; (+2/+1) at 1.73 eV; (+1/0) at 2.06 eV. That study's energy at a charge of 0 isn't plain r²SCAN's, whose self-interaction tends to spread a carrier. The trapped electron's energy is taken from its orbital, as calculated in the same structure without that carrier. Not all of that study's levels are settled.", "At a charge of +1, it has 4 Si at 2.31 to 2.38 Å and 2 C at 2.75 Å, where C had 4 Si at 1.89 Å, and lies 0.5 Å off the site, and one Si atom has moved 0.9 Å away from the defect's site. At a charge of +2, with one unpaired electron, it has 4 Si at 2.31 to 2.36 Å, where C had 4 Si at 1.89 Å, and lies 0.4 Å off the site, and one Si atom has moved 0.8 Å away from the defect's site. At a charge of +3, it has 4 Si at 2.33 Å, where C had 4 Si at 1.89 Å.", "The defect's own relaxation in HSE06 gained 0.01 eV at +3, 0.02 eV at +2, 0.01 eV at +1, 0.01 eV at 0, 0.02 eV at −1 and 0.02 eV at −2.", "At a charge of +2 the defect can capture a hole from the valence-band top, which frees 1.14 eV. The atoms then move, by 4.7 amu^½ Å in mass-weighted distance, and give 0.35 eV to phonons, so the emission peaks at 0.79 eV. Of that relaxation, 0.03 eV is the correction for the cell's size, mostly for the ions' polarisation beyond it. The motion and its forces are only those within the cell. By the forces that set off that motion, the phonons' mean energy is 67 meV. That makes the band 0.36 eV wide at half its height in the cold, and 0.39 eV at 300 K. The two states' parabolas cross 0.44 eV up, which is the classical barrier to capture without light. Any error in HSE06's gap passes into these energies. Stiff modes rule the phonons' mean energy, and far softer ones the atoms' motion, so that Huang–Rhys factor can't be trusted. This isn't the light of a transition within Ag's own d or f shells, which wasn't calculated. This hybrid's light, as it's calculated here, wasn't checked against measurement.", "Where Ag has a partly filled d or f shell, its levels are less sure, since its starting structures and spins come from semilocal functionals, and a hybrid too can misplace such a shell.", "These further numbers aren't settled. A state at a charge of −3 isn't counted, since a carrier is held only weakly or loosely, and a distortion that wasn't calculated might trap it. If it is counted, then by HSE06's own states, at +3, +2, +1, 0, −1, −2 and −3, the uncounted state at a charge of −3 misses being stable by 3.27 eV. The energy of so spread an electron depends on the cell. At its one k-point, the perfect crystal's lowest empty level lies 0.73 eV above the conduction-band bottom, and the electron gains up to 0.18 eV by exchange with itself.", "A shallow level's depth isn't the hybrid's own, since the model takes the mass and permittivity that the study in r²SCAN used."], "on DD-RSH-CAM": ["Our DFT code then relaxed the perfect cell and nine of the defect's structures in DD-RSH-CAM, on the same lattice. The perfect cell's atoms hardly moved. The valence-band top is the perfect cell's highest level, moved by DD-RSH-CAM's step from its k-point to the true top, and the gap of 2.4 eV is DD-RSH-CAM's by our DFT code. DD-RSH-CAM's share of exact exchange falls from 100% at short range to 15% at long range, which is the inverse of the crystal's electronic permittivity, and is half way between at 0.3 Å.", "At each structure's end our DFT code searched for a lower electronic state, with the net spin free. The atoms were held in that search, so it can miss a state that is lower only once they have moved. For the states that count it found none more than 0.03 eV lower.", "With r²SCAN, VASP also relaxed the states that are stable or nearly so in a larger supercell, of 144 atoms whose images lie 12.7 Å apart, and corrected them likewise. That changed their energies by −0.19 eV at +3, −0.02 eV at +2, +0.13 eV at +1 and +0.12 eV at 0. DD-RSH-CAM wasn't run in that cell, and its energies at those charges are given the same changes. A still larger cell might move a level by up to as much again, either way. Any other charge takes the change of the nearest one that was repeated without a trapped carrier. Where its own electron is spread and not trapped, that state takes the change of the one without it.", "As the Fermi level rises through the gap, the defect's charge goes from +3 to +2, then +1, then 0. (+3/+2) lies 1.29 eV above the valence-band top and 1.16 eV below the conduction-band bottom. (+2/+1) lies 1.76 eV above the valence-band top and 0.68 eV below the conduction-band bottom. (+1/0) is shallow: no deeper state of its electron was found, and a hydrogen-like model with a calculated band mass of 0.29 free-electron masses binds it by roughly 0.041 eV. No negative state was found to be stable in the gap (but no starting structure put a second electron into the first one's distortion).", "Counting from the valence-band top, the study from r²SCAN's energies, in HSE06's gap of 2.2 eV, has (+3/+2) at 1.19 eV; (+2/+1) at 1.73 eV; (+1/0) at 2.06 eV. That puts (+3/+2) 1.04 eV, (+2/+1) 0.50 eV and (+1/0) 0.17 eV below HSE06's conduction-band bottom. That study's energy at a charge of 0 isn't plain r²SCAN's, whose self-interaction tends to spread a carrier. The trapped electron's energy is taken from its orbital, as calculated in the same structure without that carrier. Not all of that study's levels are settled.", "At a charge of +1, it has 4 Si at 2.32 to 2.38 Å and 2 C at 2.76 Å, where C had 4 Si at 1.89 Å, and lies 0.5 Å off the site, and one Si atom has moved 0.9 Å away from the defect's site. At a charge of +2, with one unpaired electron, it has 4 Si at 2.31 to 2.36 Å, where C had 4 Si at 1.89 Å, and lies 0.4 Å off the site, and one Si atom has moved 0.8 Å away from the defect's site. At a charge of +3, it has 4 Si at 2.33 Å, where C had 4 Si at 1.89 Å.", "The defect's own relaxation in DD-RSH-CAM gained 0.01 eV at +3, 0.02 eV at +2, 0.02 eV at +1, 0.01 eV at 0, 0.02 eV at −1 and 0.04 eV at −2.", "At a charge of +2 the defect can capture a hole from the valence-band top, which frees 1.29 eV. The atoms then move, by 4.6 amu^½ Å in mass-weighted distance, and give 0.36 eV to phonons, so the emission peaks at 0.93 eV. Of that relaxation, 0.03 eV is the correction for the cell's size, mostly for the ions' polarisation beyond it. The motion and its forces are only those within the cell. By the forces that set off that motion, the phonons' mean energy is 65 meV. That makes the band 0.36 eV wide at half its height in the cold, and 0.39 eV at 300 K. The two states' parabolas cross 0.61 eV up, which is the classical barrier to capture without light. Any error in DD-RSH-CAM's gap passes into these energies. Stiff modes rule the phonons' mean energy, and far softer ones the atoms' motion, so that Huang–Rhys factor can't be trusted. This isn't the light of a transition within Ag's own d or f shells, which wasn't calculated. This hybrid's light, as it's calculated here, wasn't checked against measurement.", "Where Ag has a partly filled d or f shell, its levels are less sure, since its starting structures and spins come from semilocal functionals, and a hybrid too can misplace such a shell.", "These further numbers aren't settled. A state at a charge of −3 isn't counted, since a carrier is held only weakly or loosely, and a distortion that wasn't calculated might trap it. If it is counted, then by DD-RSH-CAM's own states, at +3, +2, +1, 0, −1, −2 and −3, the uncounted state at a charge of −3 misses being stable by 2.99 eV. The energy of so spread an electron depends on the cell. At its one k-point, the perfect crystal's lowest empty level lies 0.74 eV above the conduction-band bottom, and the electron gains up to 0.31 eV by exchange with itself.", "A shallow level's depth isn't the hybrid's own, since the model takes the mass and permittivity that the study in r²SCAN used."]}, "run_times": ["HSE06 single point, with a search for lower states, in our DFT code (72 atoms): 85 s on 8 vCPUs (AMD EPYC).", "HSE06 relaxation, with a search for lower states, in our DFT code (72 atoms): 34 s on 8 vCPUs (AMD EPYC).", "HSE06 band edges of the host in our DFT code (2 atoms): 5 s on 16 vCPUs (AMD EPYC).", "HSE06 relaxation, with a search for lower states, in our DFT code, 9 runs (72 atoms): 15 to 31 s each on one H200.", "DD-RSH-CAM single point, with a search for lower states, in our DFT code (72 atoms): 107 s on 8 vCPUs (AMD EPYC).", "DD-RSH-CAM relaxation, with a search for lower states, in our DFT code (72 atoms): 48 s on 8 vCPUs (AMD EPYC).", "DD-RSH-CAM band edges of the host in our DFT code (2 atoms): 7 s on 16 vCPUs (AMD EPYC).", "DD-RSH-CAM relaxation, with a search for lower states, in our DFT code, 9 runs (72 atoms): 19 to 54 s each on one H200.", "HSE06 single point, with a search for lower states, in our DFT code (72 atoms): 11 s on one H200.", "DD-RSH-CAM single point, with a search for lower states, in our DFT code (72 atoms): 10 s on one H200.", "HSE06 single point of a reference in our DFT code, 2 runs (1 to 4 atoms): 13 to 16 s each on 8 vCPUs (AMD EPYC).", "r²SCAN single point, with a search for lower states, in our DFT code, 5 runs (72 atoms): 24 to 77 s each on 8 vCPUs (AMD EPYC, Intel Xeon).", "r²SCAN single point of a reference in our DFT code, 2 runs (1 to 4 atoms): 4 to 5 s each on 8 vCPUs (AMD EPYC).", "G₀W₀ of the host in our DFT code (2 atoms): 6 s on 16 vCPUs (AMD EPYC).", "G₀W₀ of a doped supercell in our DFT code, 2 runs (72 atoms): 22 to 24 s each on 16 vCPUs (AMD EPYC)."]}